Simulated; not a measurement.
{"formula": "YScHf2As4", "space_group": "P2/m", "property": "orbital make-up of the electronic states", "method": {"name": "r²SCAN, with Löwdin's projections of the states", "program": "our DFT code", "known_error": "In our tests on 61 crystals, our DFT code and VASP agreed within 0.05 eV on a centre and 1 point on a share nine times in ten, but another choice of orbitals often changes a share by 10 to 60% of itself, and typically moves a centre by 0.1 eV, or by 0.3 for an early metal's d and 0.7 for a metal's p."}, "notes": ["Our DFT code projects the states on free atoms' orbitals, made orthogonal by Löwdin's method, and our own script averages over energy, so counts and shares are approximate.", "A shell's centre is the mean energy of the middle 80% of its filled states, over all its element's atoms, and its marks are the means around their 10% and 90% points. Its count includes its share of the bonds, so a formally empty shell has one too.", "Energies are from the Fermi level, and states are counted down to −17 eV. A shell may have gaps between its marks, so its centre is a mean and needn't be a level. Weight in a distant band can pull a mark far out, and the centre too.", "Densities of states are of both spins, and are converged to about 5%, except beside narrow peaks and in dips. Those at the Fermi level are averaged over about 0.1 eV, so beside a steep edge they take in its tail.", "The rest of the states lies in shells that aren't named, such as most elements' outer s, or in no orbital, as between the atoms. Most metals' empty p shells aren't projected on, so their neighbours' counts and shares take in part of that weight.", "The d shells of Y and Sc are wide enough to take in part of the neighbours' states, so their weight in the filled states and at the Fermi level can be too high.", "These states are calculated without spin–orbit coupling, which would split Hf 5d."], "values": {"filled_shells": {"Y 4d": {"electrons_per_atom": 2.2, "centre_eV": null, "lower_mark_eV": null, "upper_mark_eV": -1.0}, "Sc 3d": {"electrons_per_atom": 1.8, "centre_eV": -3.02, "lower_mark_eV": null, "upper_mark_eV": -0.5}, "Hf 5d": {"electrons_per_atom": 2.9, "centre_eV": null, "lower_mark_eV": null, "upper_mark_eV": -0.7}, "As 4s": {"electrons_per_atom": 1.5, "centre_eV": -11.77, "lower_mark_eV": -12.6, "upper_mark_eV": -10.4}, "As 4p": {"electrons_per_atom": 3.9, "centre_eV": -3.76, "lower_mark_eV": -5.5, "upper_mark_eV": -2.2}}, "states_at_the_fermi_level_per_eV_per_atom": 0.4, "mean_states_per_eV_per_atom_in_ranges_from_the_fermi_level": {"−1.5 to 0 eV": 0.18, "−0.3 to 0 eV": 0.33, "0 to 0.3 eV": 0.39, "0 to 1.5 eV": 0.6}, "shares_at_the_fermi_level_percent": {"Hf 5d": 51, "Sc 3d": 18, "As 4p": 13, "Y 4d": 12, "As 4s": 1, "the rest": 5}, "states_at_the_fermi_level_per_eV_per_atom_of_its_element": {"Y 4d": 0.38, "Sc 3d": 0.56, "Hf 5d": 0.81, "As 4s": 0.007, "As 4p": 0.11}}, "structure": {"cell": {"a": 6.734, "b": 3.888, "c": 6.792, "beta": 109.34}, "sites": [["Y", "1a", 0, 0, 0], ["Sc", "1e", 0.5, 0.5, 0], ["Hf", "1f", 0, 0.5, 0.5], ["Hf", "1g", 0.5, 0, 0.5], ["As", "2m", 0.2536, 0, 0.7422], ["As", "2n", 0.2602, 0.5, 0.2623]], "relaxed_in": "r²SCAN", "starting_structure": "a calculated one from the Alexandria database"}, "ground_state": {"method": "r²SCAN", "program": "our DFT code", "energy_above_hull_meV_per_atom": 26, "magnetic_order": "none"}, "notes_on_the_results": {"notes": ["Part of Y 4d lies far down, among the s bands, which pull its lower mark down to −10.3 eV, and can pull its centre too, which comes out at −3.90 eV, so neither is given as a value.", "Part of Hf 5d lies far down, among the s bands, which pull its lower mark down to −9.3 eV, and can pull its centre too, which comes out at −3.70 eV, so neither is given as a value.", "Part of Sc 3d lies far down, among the s bands, which pull its lower mark down to −7.7 eV, so that isn't given as a value.", "Within 1.5 eV of the Fermi level the density of states, per eV and atom and averaged over about 0.1 eV, is highest (1.05) at the upper end of that range. Within 1.5 eV of the Fermi level it is lowest (0.10) at −1.35 eV."]}, "run_times": {"this_property": ["Our DFT code, r²SCAN single point with density of states (8 atoms, 324 k-points, 1,870-point k-mesh for the density of states): 40 s on 16 vCPUs (AMD EPYC)."]}}